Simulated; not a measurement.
{"material": "amorphous Al₀.₇Nb₀.₃O₁.₈ on 4H-SiC", "family": "amorphous insulators on GaN and silicon carbide", "design": {"channel": "4H-SiC", "host": "Al", "guest": "Nb", "share": 0.3, "nitrogen": 0}, "what": "one periodic stack of amorphous Al₀.₇Nb₀.₃O₁.₈ and 4H-SiC(0001), with two interfaces", "formula": "Al28Nb12C120H24O84Si120", "method": "Quenched from the melt with the learned potential PET-MAD, and partly relaxed in r²SCAN with the channel's inner planes held. The barriers use this stack's line-up, HSE06 edges for the channel, and dielectric-dependent PBE0 edges for the vibrating glass. The channel is two mirrored halves, whose backs are capped with hydrogen and face each other across a gap.", "check_against_measurements": {"summary": "Barriers for holes were compared with 18 photoemission values from three groups, mostly of simple oxides on GaN. A change of insulator within one group's values was 0.63 eV off, against 1.03 eV for predicting no change, but among the metal oxides alone it was hardly better than predicting no change. Barriers for electrons failed the same check (1.6 eV off, no better than no change), and oxynitrides, the interface's own dipole and the other properties are unchecked.", "properties": {"barrier for holes": {"bar": "missed, with an error in a change of 0.63 eV, where 0.5 was allowed and predicting no change gives 1.03", "least_change_taken_as_resolved": "0.65 eV"}}, "failed": {"barrier for electrons": "an error in a change of 1.63 eV, against a bar of 0.50 and 1.60 for predicting no change"}}, "known_limit": "Against 12 measured cases on GaN and SiC, ten of this method's conduction edges were within about 0.8 eV, as often high as low. MgO's was about 3 eV too low, and that of an oxide of Al and Ti 1.5 eV too high. So a change in the barrier for electrons between insulators was no better than predicting none.", "caveats": ["By our own rule, a cell is partly crystallised if its cations' strongest Bragg peak is over half a perfect crystal's. Glassy ones have 0.15 to 0.4 of it, and some lie between.", "The hybrid's gaps of these glasses can miss those of real films by about 2 eV either way. Silica's is 9.9 eV against a measured 8.9 (Afanas'ev and Stesmans, 2000), and MgO's barriers on GaN are 2.3 eV for holes and 0.1 for electrons, against a measured 1.2 and 2.8 (Supardan and colleagues, 2019)."], "against_photoemission": "This very pair wasn't compared. In the check's Al₂O₃ on 4H-SiC, the insulator's conduction edge over the channel's valence edge is 0.82 eV below one group's measured value, and the barrier for holes is 0.71 eV above one group's measured value. This design may miss by another amount.", "quench_ps": 13.8, "partly_crystallised": false, "strongest_bragg_peak_of_the_cations": 0.194, "barriers_ev": {"electrons": -0.124, "holes": 2.983}, "r2scan_gap_at_one_k_point_ev": 1.906, "largest_force_left_ev_angstrom": 0.047, "structure_from_learned_potential": {"lattice_angstrom": [[9.228, 5.328, 0.0], [-9.228, 5.328, 0.0], [0.0, 0.0, 44.99]], "sites_fractional": [["Si", 0.0049, 0.5043, 0.609], ["Si", 0.1682, 0.836, 0.6081], ["Si", 0.9963, 0.0045, 0.6078], ["Si", 0.1685, 0.3357, 0.6088], ["Si", 0.333, 0.6727, 0.6094], ["Si", 0.3276, 0.1667, 0.6105], ["Si", 0.4996, 0.5106, 0.6101], ["Si", 0.6679, 0.8457, 0.6093], ["Si", 0.4979, 0.0066, 0.6102], ["Si", 0.6693, 0.334, 0.6114], ["Si", 0.8345, 0.6758, 0.6096], ["Si", 0.8393, 0.1745, 0.6074], ["C", 0.167, 0.6701, 0.5943], ["C", 0.3328, 0.0048, 0.5949], ["C", 0.1664, 0.1698, 0.5947], ["C", 0.3324, 0.5045, 0.5952], ["C", 0.4979, 0.8389, 0.5956], ["C", 0.4997, 0.3374, 0.5982], ["C", 0.6674, 0.674, 0.5957], ["C", 0.834, 0.0058, 0.5933], ["C", 0.6674, 0.169, 0.5953], ["C", 0.8345, 0.5048, 0.5971], ["C", 0.0015, 0.8384, 0.5951], ["C", 0.0045, 0.3398, 0.5941], ["Si", 0.1668, 0.667, 0.5529], ["Si", 0.3334, 0.001, 0.5532], ["Si", 0.1668, 0.1672, 0.553], ["Si", 0.3331, 0.5008, 0.5533], ["Si", 0.4995, 0.8345, 0.5536], ["Si", 0.4998, 0.3339, 0.5545], ["Si", 0.6667, 0.6679, 0.5536], ["Si", 0.8332, 0.0007, 0.5525], ["Si", 0.6663, 0.1665, 0.5535], ["Si", 0.8333, 0.5007, 0.554], ["Si", 0.0001, 0.834, 0.5532], ["Si", 0.001, 0.3345, 0.5528], ["C", 0.1667, 0.5, 0.5393], ["C", 0.3333, 0.8333, 0.5393], ["C", 0.1667, 1.0, 0.5393], ["C", 0.3333, 0.3333, 0.5393], ["C", 0.5, 0.6667, 0.5393], ["C", 0.5, 0.1667, 0.5393], ["C", 0.6667, 0.5, 0.5393], ["C", 0.8333, 0.8333, 0.5393], ["C", 0.6667, 1.0, 0.5393], ["C", 0.8333, 0.3333, 0.5393], ["C", 0.0, 0.6667, 0.5393], ["C", 0.0, 0.1667, 0.5393], ["Si", 0.1667, 0.5, 0.4972], ["Si", 0.3333, 0.8333, 0.4972], ["Si", 0.1667, 1.0, 0.4972], ["Si", 0.3333, 0.3333, 0.4972], ["Si", 0.5, 0.6667, 0.4972], ["Si", 0.5, 0.1667, 0.4972], ["Si", 0.6667, 0.5, 0.4972], ["Si", 0.8333, 0.8333, 0.4972], ["Si", 0.6667, 1.0, 0.4972], ["Si", 0.8333, 0.3333, 0.4972], ["Si", 0.0, 0.6667, 0.4972], ["Si", 0.0, 0.1667, 0.4972], ["C", 0.1667, 0.6667, 0.4832], ["C", 0.3333, 0.0, 0.4832], ["C", 0.1667, 0.1667, 0.4832], ["C", 0.3333, 0.5, 0.4832], ["C", 0.5, 0.8333, 0.4832], ["C", 0.5, 0.3333, 0.4832], ["C", 0.6667, 0.6667, 0.4832], ["C", 0.8333, 0.0, 0.4832], ["C", 0.6667, 0.1667, 0.4832], ["C", 0.8333, 0.5, 0.4832], ["C", 0.0, 0.8333, 0.4832], ["C", 0.0, 0.3333, 0.4832], ["Si", 0.1667, 0.6667, 0.4412], ["Si", 0.3333, 0.0, 0.4412], ["Si", 0.1667, 0.1667, 0.4412], ["Si", 0.3333, 0.5, 0.4412], ["Si", 0.5, 0.8333, 0.4412], ["Si", 0.5, 0.3333, 0.4412], ["Si", 0.6667, 0.6667, 0.4412], ["Si", 0.8333, 0.0, 0.4412], ["Si", 0.6667, 0.1667, 0.4412], ["Si", 0.8333, 0.5, 0.4412], ["Si", 0.0, 0.8333, 0.4412], ["Si", 0.0, 0.3333, 0.4412], ["C", 1.0, 0.5, 0.4274], ["C", 0.1667, 0.8333, 0.4274], ["C", 0.0, 0.0, 0.4274], ["C", 0.1667, 0.3333, 0.4274], ["C", 0.3333, 0.6667, 0.4274], ["C", 0.3333, 0.1667, 0.4274], ["C", 0.5, 0.5, 0.4274], ["C", 0.6667, 0.8333, 0.4274], ["C", 0.5, 1.0, 0.4274], ["C", 0.6667, 0.3333, 0.4274], ["C", 0.8333, 0.6667, 0.4274], ["C", 0.8333, 0.1667, 0.4274], ["Si", 1.0, 0.5, 0.3853], ["Si", 0.1667, 0.8333, 0.3853], ["Si", 0.0, 0.0, 0.3853], ["Si", 0.1667, 0.3333, 0.3853], ["Si", 0.3333, 0.6667, 0.3853], ["Si", 0.3333, 0.1667, 0.3853], ["Si", 0.5, 0.5, 0.3853], ["Si", 0.6667, 0.8333, 0.3853], ["Si", 0.5, 1.0, 0.3853], ["Si", 0.6667, 0.3333, 0.3853], ["Si", 0.8333, 0.6667, 0.3853], ["Si", 0.8333, 0.1667, 0.3853], ["C", 0.1667, 0.6667, 0.3712], ["C", 0.3333, 0.0, 0.3712], ["C", 0.1667, 0.1667, 0.3712], ["C", 0.3333, 0.5, 0.3712], ["C", 0.5, 0.8333, 0.3712], ["C", 0.5, 0.3333, 0.3712], ["C", 0.6667, 0.6667, 0.3712], ["C", 0.8333, 0.0, 0.3712], ["C", 0.6667, 0.1667, 0.3712], ["C", 0.8333, 0.5, 0.3712], ["C", 0.0, 0.8333, 0.3712], ["C", 0.0, 0.3333, 0.3712], ["H", 0.1667, 0.6667, 0.3475], ["H", 0.3333, 0.0, 0.3475], ["H", 0.1667, 0.1667, 0.3475], ["H", 0.3333, 0.5, 0.3475], ["H", 0.5, 0.8333, 0.3475], ["H", 0.5, 0.3333, 0.3475], ["H", 0.6667, 0.6667, 0.3475], ["H", 0.8333, 0.0, 0.3475], ["H", 0.6667, 0.1667, 0.3475], ["H", 0.8333, 0.5, 0.3475], ["H", 0.0, 0.8333, 0.3475], ["H", 0.0, 0.3333, 0.3475], ["Si", 0.0006, 0.5028, 0.9992], ["Si", 0.1664, 0.8329, 0.0017], ["Si", 0.0063, 0.0014, 0.9998], ["Si", 0.1632, 0.3305, 0.998], ["Si", 0.335, 0.6693, 0.001], ["Si", 0.3369, 0.1682, 0.0005], ["Si", 0.4974, 0.4973, 0.9991], ["Si", 0.6676, 0.837, 0.0012], ["Si", 0.4979, 0.9983, 0.0008], ["Si", 0.6639, 0.3332, 0.9979], ["Si", 0.8285, 0.6688, 0.9986], ["Si", 0.8341, 0.1709, 0.0], ["C", 0.1666, 0.6676, 0.0148], ["C", 0.3322, 0.9999, 0.0147], ["C", 0.1689, 0.1683, 0.014], ["C", 0.331, 0.4983, 0.0127], ["C", 0.5014, 0.8343, 0.0152], ["C", 0.5006, 0.3344, 0.0141], ["C", 0.6633, 0.6669, 0.0137], ["C", 0.8378, 0.0031, 0.0132], ["C", 0.6657, 0.168, 0.0135], ["C", 0.8316, 0.5016, 0.0121], ["C", 0.9982, 0.8321, 0.0136], ["C", 0.0008, 0.3363, 0.0136], ["Si", 0.1665, 0.6666, 0.0563], ["Si", 0.3332, 0.0001, 0.0563], ["Si", 0.1671, 0.1673, 0.0558], ["Si", 0.3327, 0.4991, 0.0553], ["Si", 0.5003, 0.8334, 0.0565], ["Si", 0.5002, 0.3336, 0.0558], ["Si", 0.6658, 0.6662, 0.0558], ["Si", 0.8345, 0.0008, 0.0557], ["Si", 0.6666, 0.1674, 0.0556], ["Si", 0.8328, 0.5002, 0.055], ["Si", 0.9993, 0.8329, 0.0559], ["Si", 0.0005, 0.3341, 0.0555], ["C", 0.1667, 0.5, 0.0698], ["C", 0.3333, 0.8333, 0.0698], ["C", 0.1667, 1.0, 0.0698], ["C", 0.3333, 0.3333, 0.0698], ["C", 0.5, 0.6667, 0.0698], ["C", 0.5, 0.1667, 0.0698], ["C", 0.6667, 0.5, 0.0698], ["C", 0.8333, 0.8333, 0.0698], ["C", 0.6667, 1.0, 0.0698], ["C", 0.8333, 0.3333, 0.0698], ["C", 0.0, 0.6667, 0.0698], ["C", 0.0, 0.1667, 0.0698], ["Si", 0.1667, 0.5, 0.1119], ["Si", 0.3333, 0.8333, 0.1119], ["Si", 0.1667, 1.0, 0.1119], ["Si", 0.3333, 0.3333, 0.1119], ["Si", 0.5, 0.6667, 0.1119], ["Si", 0.5, 0.1667, 0.1119], ["Si", 0.6667, 0.5, 0.1119], ["Si", 0.8333, 0.8333, 0.1119], ["Si", 0.6667, 1.0, 0.1119], ["Si", 0.8333, 0.3333, 0.1119], ["Si", 0.0, 0.6667, 0.1119], ["Si", 0.0, 0.1667, 0.1119], ["C", 0.1667, 0.6667, 0.1259], ["C", 0.3333, 0.0, 0.1259], ["C", 0.1667, 0.1667, 0.1259], ["C", 0.3333, 0.5, 0.1259], ["C", 0.5, 0.8333, 0.1259], ["C", 0.5, 0.3333, 0.1259], ["C", 0.6667, 0.6667, 0.1259], ["C", 0.8333, 0.0, 0.1259], ["C", 0.6667, 0.1667, 0.1259], ["C", 0.8333, 0.5, 0.1259], ["C", 0.0, 0.8333, 0.1259], ["C", 0.0, 0.3333, 0.1259], ["Si", 0.1667, 0.6667, 0.1679], ["Si", 0.3333, 0.0, 0.1679], ["Si", 0.1667, 0.1667, 0.1679], ["Si", 0.3333, 0.5, 0.1679], ["Si", 0.5, 0.8333, 0.1679], ["Si", 0.5, 0.3333, 0.1679], ["Si", 0.6667, 0.6667, 0.1679], ["Si", 0.8333, 0.0, 0.1679], ["Si", 0.6667, 0.1667, 0.1679], ["Si", 0.8333, 0.5, 0.1679], ["Si", 0.0, 0.8333, 0.1679], ["Si", 0.0, 0.3333, 0.1679], ["C", 1.0, 0.5, 0.1818], ["C", 0.1667, 0.8333, 0.1818], ["C", 0.0, 0.0, 0.1818], ["C", 0.1667, 0.3333, 0.1818], ["C", 0.3333, 0.6667, 0.1818], ["C", 0.3333, 0.1667, 0.1818], ["C", 0.5, 0.5, 0.1818], ["C", 0.6667, 0.8333, 0.1818], ["C", 0.5, 1.0, 0.1818], ["C", 0.6667, 0.3333, 0.1818], ["C", 0.8333, 0.6667, 0.1818], ["C", 0.8333, 0.1667, 0.1818], ["Si", 1.0, 0.5, 0.2239], ["Si", 0.1667, 0.8333, 0.2239], ["Si", 0.0, 0.0, 0.2239], ["Si", 0.1667, 0.3333, 0.2239], ["Si", 0.3333, 0.6667, 0.2239], ["Si", 0.3333, 0.1667, 0.2239], ["Si", 0.5, 0.5, 0.2239], ["Si", 0.6667, 0.8333, 0.2239], ["Si", 0.5, 1.0, 0.2239], ["Si", 0.6667, 0.3333, 0.2239], ["Si", 0.8333, 0.6667, 0.2239], ["Si", 0.8333, 0.1667, 0.2239], ["C", 0.1667, 0.6667, 0.2379], ["C", 0.3333, 0.0, 0.2379], ["C", 0.1667, 0.1667, 0.2379], ["C", 0.3333, 0.5, 0.2379], ["C", 0.5, 0.8333, 0.2379], ["C", 0.5, 0.3333, 0.2379], ["C", 0.6667, 0.6667, 0.2379], ["C", 0.8333, 0.0, 0.2379], ["C", 0.6667, 0.1667, 0.2379], ["C", 0.8333, 0.5, 0.2379], ["C", 0.0, 0.8333, 0.2379], ["C", 0.0, 0.3333, 0.2379], ["H", 0.1667, 0.6667, 0.2617], ["H", 0.3333, 0.0, 0.2617], ["H", 0.1667, 0.1667, 0.2617], ["H", 0.3333, 0.5, 0.2617], ["H", 0.5, 0.8333, 0.2617], ["H", 0.5, 0.3333, 0.2617], ["H", 0.6667, 0.6667, 0.2617], ["H", 0.8333, 0.0, 0.2617], ["H", 0.6667, 0.1667, 0.2617], ["H", 0.8333, 0.5, 0.2617], ["H", 0.0, 0.8333, 0.2617], ["H", 0.0, 0.3333, 0.2617], ["O", 0.1399, 0.9828, 0.6877], ["O", 0.4402, 0.8421, 0.8147], ["O", 0.9445, 0.1249, 0.7489], ["Al", 0.8097, 0.0254, 0.6662], ["O", 0.811, 0.8381, 0.9079], ["O", 0.1472, 0.3082, 0.962], ["Nb", 0.3865, 0.5614, 0.6789], ["Al", 0.5286, 0.3576, 0.9394], ["O", 0.6789, 0.3175, 0.6468], ["Al", 0.8433, 0.4738, 0.7005], ["Nb", 0.5531, 0.7432, 0.7471], ["O", 0.8108, 0.6869, 0.9626], ["Al", 0.6162, 0.1916, 0.8959], ["Al", 0.612, 0.1728, 0.6735], ["O", 0.3309, 0.6832, 0.9651], ["O", 0.8032, 0.1255, 0.864], ["O", 0.0429, 0.0089, 0.7922], ["Al", 0.3721, 0.6808, 0.8962], ["Nb", 0.0656, 0.9528, 0.8308], ["Al", 0.836, 0.9865, 0.8834], ["O", 0.6521, 0.3397, 0.702], ["O", 0.2686, 0.2279, 0.8623], ["O", 0.032, 0.4143, 0.761], ["Al", 0.9617, 0.4579, 0.8796], ["O", 0.3562, 0.5264, 0.8799], ["Al", 0.9631, 0.6043, 0.8315], ["O", 0.9316, 0.1297, 0.9131], ["O", 0.2546, 0.3437, 0.7641], ["O", 0.6786, 0.8815, 0.644], ["O", 0.6571, 0.8635, 0.8654], ["O", 0.9901, 0.6532, 0.6902], ["Nb", 0.6831, 0.6952, 0.9326], ["O", 0.8183, 0.9017, 0.6929], ["Al", 0.0743, 0.2771, 0.7711], ["O", 0.5215, 0.753, 0.9196], ["O", 0.9834, 0.0128, 0.644], ["O", 0.8156, 0.332, 0.9037], ["O", 0.1259, 0.622, 0.8148], ["O", 0.2044, 0.661, 0.9112], ["O", 0.4997, 0.7147, 0.706], ["O", 0.7566, 0.2716, 0.7962], ["O", 0.483, 0.0265, 0.6465], ["O", 0.6443, 0.0623, 0.917], ["O", 0.6504, 0.3318, 0.9618], ["O", 0.2612, 0.8236, 0.6948], ["Nb", 0.5626, 0.9462, 0.8474], ["Nb", 0.151, 0.8624, 0.7248], ["Al", 0.176, 0.6719, 0.9493], ["O", 0.9622, 0.8423, 0.732], ["O", 0.0364, 0.6484, 0.8698], ["O", 0.5016, 0.488, 0.9626], ["Nb", 0.8685, 0.4241, 0.7674], ["O", 0.005, 0.182, 0.6887], ["Al", 0.5636, 0.4462, 0.7187], ["O", 0.8336, 0.5172, 0.7382], ["O", 0.4891, 0.9824, 0.9652], ["O", 0.9188, 0.7544, 0.8275], ["O", 0.168, 0.3227, 0.6459], ["O", 0.0358, 0.0057, 0.9632], ["O", 0.8427, 0.7036, 0.6457], ["O", 0.7031, 0.0444, 0.8125], ["Al", 0.3414, 0.0729, 0.7795], ["Al", 0.8237, 0.1988, 0.9272], ["O", 0.8672, 0.1911, 0.6433], ["O", 0.3445, 0.1617, 0.964], ["Al", 0.5627, 0.9072, 0.9422], ["O", 0.1837, 0.121, 0.9175], ["O", 0.3758, 0.8131, 0.8714], ["O", 0.1687, 0.8323, 0.964], ["O", 0.0295, 0.5035, 0.6454], ["Al", 0.3093, 0.9875, 0.67], ["O", 0.7418, 0.22, 0.7434], ["Nb", 0.4314, 0.3986, 0.7836], ["O", 0.019, 0.5243, 0.9631], ["Nb", 0.8611, 0.2389, 0.8305], ["O", 0.4913, 0.5405, 0.6455], ["O", 0.3233, 0.4461, 0.8174], ["O", 0.7128, 0.6046, 0.7001], ["Nb", 0.2425, 0.3826, 0.8537], ["O", 0.5513, 0.1093, 0.8611], ["O", 0.2937, 0.14, 0.647], ["Al", 0.8622, 0.1864, 0.7166], ["O", 0.6522, 0.9418, 0.7533], ["O", 0.5447, 0.5566, 0.7492], ["O", 0.2017, 0.9534, 0.8599], ["O", 0.7673, 0.7947, 0.7736], ["O", 0.4529, 0.0969, 0.6977], ["Al", 0.6619, 0.0868, 0.7755], ["O", 0.666, 0.8461, 0.9643], ["Al", 0.2088, 0.0021, 0.9439], ["Nb", 0.2671, 0.7573, 0.7914], ["O", 0.0608, 0.3765, 0.8648], ["O", 0.715, 0.0919, 0.69], ["O", 0.839, 0.1776, 0.9642], ["O", 0.4904, 0.0643, 0.765], ["O", 0.8616, 0.4175, 0.8447], ["O", 0.3243, 0.6748, 0.6458], ["O", 0.2652, 0.9447, 0.9114], ["O", 0.3811, 0.2218, 0.8011], ["Al", 0.1282, 0.1302, 0.6682], ["O", 0.6288, 0.5217, 0.9152], ["O", 0.2456, 0.031, 0.7457], ["O", 0.0172, 0.2529, 0.8095], ["O", 0.3837, 0.6925, 0.7662], ["O", 0.163, 0.7417, 0.7544], ["O", 0.193, 0.5173, 0.6873], ["Al", 0.549, 0.1875, 0.731], ["O", 0.8695, 0.5652, 0.7949], ["O", 0.9184, 0.3603, 0.6979], ["O", 0.599, 0.5337, 0.8056], ["O", 0.2372, 0.9161, 0.8017], ["O", 0.4804, 0.2317, 0.9069], ["O", 0.4055, 0.4203, 0.6984], ["Al", 0.2083, 0.8057, 0.8836], ["Al", 0.7727, 0.6657, 0.7972], ["Al", 0.2937, 0.1111, 0.8891], ["O", 0.967, 0.006, 0.8555], ["Al", 0.0311, 0.3502, 0.6687], ["O", 0.1807, 0.8281, 0.6443], ["Nb", 0.8702, 0.7662, 0.686], ["Al", 0.1602, 0.6692, 0.669], ["O", 0.5068, 0.3131, 0.7487], ["Al", 0.0686, 0.1558, 0.9389], ["Al", 0.9261, 0.9496, 0.7594]]}, "structure_after_r2scan": {"lattice_angstrom": [[9.228, 5.328, 0.0], [-9.228, 5.328, 0.0], [0.0, 0.0, 44.99]], "sites_fractional": [["Si", 0.0045, 0.5006, 0.6089], ["Si", 0.1689, 0.8322, 0.6081], ["Si", 0.9969, 0.0011, 0.6078], ["Si", 0.1698, 0.3333, 0.6087], ["Si", 0.3339, 0.6687, 0.6092], ["Si", 0.3278, 0.163, 0.6105], ["Si", 0.5006, 0.5066, 0.6097], ["Si", 0.6683, 0.842, 0.6091], ["Si", 0.4985, 0.0031, 0.6098], ["Si", 0.6695, 0.3303, 0.6116], ["Si", 0.8345, 0.6717, 0.6093], ["Si", 0.84, 0.1713, 0.6075], ["C", 0.1673, 0.6667, 0.5945], ["C", 0.333, 0.0017, 0.595], ["C", 0.1666, 0.1668, 0.595], ["C", 0.3335, 0.5015, 0.5951], ["C", 0.4985, 0.8357, 0.5957], ["C", 0.5001, 0.334, 0.5985], ["C", 0.668, 0.6711, 0.5958], ["C", 0.8346, 0.0029, 0.5935], ["C", 0.6683, 0.1663, 0.5955], ["C", 0.8344, 0.5015, 0.5973], ["C", 0.0021, 0.8354, 0.5955], ["C", 0.0048, 0.3369, 0.5943], ["Si", 0.1668, 0.6664, 0.5529], ["Si", 0.3333, 0.0004, 0.5532], ["Si", 0.1668, 0.1667, 0.5531], ["Si", 0.333, 0.5002, 0.5532], ["Si", 0.4995, 0.8339, 0.5535], ["Si", 0.4998, 0.3331, 0.5545], ["Si", 0.6668, 0.6675, 0.5535], ["Si", 0.8333, 0.0004, 0.5525], ["Si", 0.6666, 0.1661, 0.5535], ["Si", 0.8333, 0.5, 0.554], ["Si", 0.0003, 0.8336, 0.5532], ["Si", 0.0012, 0.3341, 0.5528], ["C", 0.1667, 0.5, 0.5393], ["C", 0.3333, 0.8333, 0.5393], ["C", 0.1667, 1.0, 0.5393], ["C", 0.3333, 0.3333, 0.5393], ["C", 0.5, 0.6667, 0.5393], ["C", 0.5, 0.1667, 0.5393], ["C", 0.6667, 0.5, 0.5393], ["C", 0.8333, 0.8333, 0.5393], ["C", 0.6667, 1.0, 0.5393], ["C", 0.8333, 0.3333, 0.5393], ["C", 0.0, 0.6667, 0.5393], ["C", 0.0, 0.1667, 0.5393], ["Si", 0.1667, 0.5, 0.4972], ["Si", 0.3333, 0.8333, 0.4972], ["Si", 0.1667, 1.0, 0.4972], ["Si", 0.3333, 0.3333, 0.4972], ["Si", 0.5, 0.6667, 0.4972], ["Si", 0.5, 0.1667, 0.4972], ["Si", 0.6667, 0.5, 0.4972], ["Si", 0.8333, 0.8333, 0.4972], ["Si", 0.6667, 1.0, 0.4972], ["Si", 0.8333, 0.3333, 0.4972], ["Si", 0.0, 0.6667, 0.4972], ["Si", 0.0, 0.1667, 0.4972], ["C", 0.1667, 0.6667, 0.4832], ["C", 0.3333, 0.0, 0.4832], ["C", 0.1667, 0.1667, 0.4832], ["C", 0.3333, 0.5, 0.4832], ["C", 0.5, 0.8333, 0.4832], ["C", 0.5, 0.3333, 0.4832], ["C", 0.6667, 0.6667, 0.4832], ["C", 0.8333, 0.0, 0.4832], ["C", 0.6667, 0.1667, 0.4832], ["C", 0.8333, 0.5, 0.4832], ["C", 0.0, 0.8333, 0.4832], ["C", 0.0, 0.3333, 0.4832], ["Si", 0.1667, 0.6667, 0.4412], ["Si", 0.3333, 0.0, 0.4412], ["Si", 0.1667, 0.1667, 0.4412], ["Si", 0.3333, 0.5, 0.4412], ["Si", 0.5, 0.8333, 0.4412], ["Si", 0.5, 0.3333, 0.4412], ["Si", 0.6667, 0.6667, 0.4412], ["Si", 0.8333, 0.0, 0.4412], ["Si", 0.6667, 0.1667, 0.4412], ["Si", 0.8333, 0.5, 0.4412], ["Si", 0.0, 0.8333, 0.4412], ["Si", 0.0, 0.3333, 0.4412], ["C", 1.0, 0.5, 0.4274], ["C", 0.1667, 0.8333, 0.4274], ["C", 0.0, 0.0, 0.4274], ["C", 0.1667, 0.3333, 0.4274], ["C", 0.3333, 0.6667, 0.4274], ["C", 0.3333, 0.1667, 0.4274], ["C", 0.5, 0.5, 0.4274], ["C", 0.6667, 0.8333, 0.4274], ["C", 0.5, 1.0, 0.4274], ["C", 0.6667, 0.3333, 0.4274], ["C", 0.8333, 0.6667, 0.4274], ["C", 0.8333, 0.1667, 0.4274], ["Si", 1.0, 0.5, 0.3853], ["Si", 0.1667, 0.8333, 0.3853], ["Si", 0.0, 0.0, 0.3853], ["Si", 0.1667, 0.3333, 0.3853], ["Si", 0.3333, 0.6667, 0.3853], ["Si", 0.3333, 0.1667, 0.3853], ["Si", 0.5, 0.5, 0.3853], ["Si", 0.6667, 0.8333, 0.3853], ["Si", 0.5, 1.0, 0.3853], ["Si", 0.6667, 0.3333, 0.3853], ["Si", 0.8333, 0.6667, 0.3853], ["Si", 0.8333, 0.1667, 0.3853], ["C", 0.1667, 0.6667, 0.3712], ["C", 0.3333, 0.0, 0.3712], ["C", 0.1667, 0.1667, 0.3712], ["C", 0.3333, 0.5, 0.3712], ["C", 0.5, 0.8333, 0.3712], ["C", 0.5, 0.3333, 0.3712], ["C", 0.6667, 0.6667, 0.3712], ["C", 0.8333, 0.0, 0.3712], ["C", 0.6667, 0.1667, 0.3712], ["C", 0.8333, 0.5, 0.3712], ["C", 0.0, 0.8333, 0.3712], ["C", 0.0, 0.3333, 0.3712], ["H", 0.1667, 0.6667, 0.3475], ["H", 0.3333, 0.0, 0.3475], ["H", 0.1667, 0.1667, 0.3475], ["H", 0.3333, 0.5, 0.3475], ["H", 0.5, 0.8333, 0.3475], ["H", 0.5, 0.3333, 0.3475], ["H", 0.6667, 0.6667, 0.3475], ["H", 0.8333, 0.0, 0.3475], ["H", 0.6667, 0.1667, 0.3475], ["H", 0.8333, 0.5, 0.3475], ["H", 0.0, 0.8333, 0.3475], ["H", 0.0, 0.3333, 0.3475], ["Si", 0.9996, 0.4988, 0.9994], ["Si", 0.1649, 0.8303, 0.0021], ["Si", 0.0045, 0.9975, 0.0], ["Si", 0.1605, 0.3261, 0.9975], ["Si", 0.3359, 0.6692, 0.0013], ["Si", 0.3353, 0.1654, 0.0005], ["Si", 0.496, 0.4937, 0.9995], ["Si", 0.6652, 0.831, 0.0012], ["Si", 0.4983, 0.9966, 0.0008], ["Si", 0.6625, 0.3289, 0.9982], ["Si", 0.8267, 0.664, 0.999], ["Si", 0.8318, 0.1664, 1.0], ["C", 0.1664, 0.6651, 0.0147], ["C", 0.3315, 0.9978, 0.0144], ["C", 0.1678, 0.1655, 0.0138], ["C", 0.3293, 0.4963, 0.012], ["C", 0.5013, 0.8324, 0.0155], ["C", 0.4991, 0.331, 0.0142], ["C", 0.6621, 0.6628, 0.014], ["C", 0.8356, 0.9988, 0.0128], ["C", 0.6651, 0.1652, 0.0137], ["C", 0.8308, 0.498, 0.0121], ["C", 0.9966, 0.8287, 0.0137], ["C", 0.999, 0.3322, 0.0134], ["Si", 0.1665, 0.6663, 0.0563], ["Si", 0.3331, 0.9999, 0.0562], ["Si", 0.167, 0.1669, 0.0557], ["Si", 0.3322, 0.4987, 0.0552], ["Si", 0.5003, 0.8331, 0.0566], ["Si", 0.4999, 0.3328, 0.0559], ["Si", 0.6655, 0.6655, 0.0559], ["Si", 0.8341, 1.0, 0.0556], ["Si", 0.6665, 0.1669, 0.0556], ["Si", 0.8325, 0.4993, 0.0551], ["Si", 0.9989, 0.8323, 0.056], ["Si", 0.0001, 0.3333, 0.0555], ["C", 0.1667, 0.5, 0.0698], ["C", 0.3333, 0.8333, 0.0698], ["C", 0.1667, 1.0, 0.0698], ["C", 0.3333, 0.3333, 0.0698], ["C", 0.5, 0.6667, 0.0698], ["C", 0.5, 0.1667, 0.0698], ["C", 0.6667, 0.5, 0.0698], ["C", 0.8333, 0.8333, 0.0698], ["C", 0.6667, 1.0, 0.0698], ["C", 0.8333, 0.3333, 0.0698], ["C", 0.0, 0.6667, 0.0698], ["C", 0.0, 0.1667, 0.0698], ["Si", 0.1667, 0.5, 0.1119], ["Si", 0.3333, 0.8333, 0.1119], ["Si", 0.1667, 1.0, 0.1119], ["Si", 0.3333, 0.3333, 0.1119], ["Si", 0.5, 0.6667, 0.1119], ["Si", 0.5, 0.1667, 0.1119], ["Si", 0.6667, 0.5, 0.1119], ["Si", 0.8333, 0.8333, 0.1119], ["Si", 0.6667, 1.0, 0.1119], ["Si", 0.8333, 0.3333, 0.1119], ["Si", 0.0, 0.6667, 0.1119], ["Si", 0.0, 0.1667, 0.1119], ["C", 0.1667, 0.6667, 0.1259], ["C", 0.3333, 0.0, 0.1259], ["C", 0.1667, 0.1667, 0.1259], ["C", 0.3333, 0.5, 0.1259], ["C", 0.5, 0.8333, 0.1259], ["C", 0.5, 0.3333, 0.1259], ["C", 0.6667, 0.6667, 0.1259], ["C", 0.8333, 0.0, 0.1259], ["C", 0.6667, 0.1667, 0.1259], ["C", 0.8333, 0.5, 0.1259], ["C", 0.0, 0.8333, 0.1259], ["C", 0.0, 0.3333, 0.1259], ["Si", 0.1667, 0.6667, 0.1679], ["Si", 0.3333, 0.0, 0.1679], ["Si", 0.1667, 0.1667, 0.1679], ["Si", 0.3333, 0.5, 0.1679], ["Si", 0.5, 0.8333, 0.1679], ["Si", 0.5, 0.3333, 0.1679], ["Si", 0.6667, 0.6667, 0.1679], ["Si", 0.8333, 0.0, 0.1679], ["Si", 0.6667, 0.1667, 0.1679], ["Si", 0.8333, 0.5, 0.1679], ["Si", 0.0, 0.8333, 0.1679], ["Si", 0.0, 0.3333, 0.1679], ["C", 1.0, 0.5, 0.1818], ["C", 0.1667, 0.8333, 0.1818], ["C", 0.0, 0.0, 0.1818], ["C", 0.1667, 0.3333, 0.1818], ["C", 0.3333, 0.6667, 0.1818], ["C", 0.3333, 0.1667, 0.1818], ["C", 0.5, 0.5, 0.1818], ["C", 0.6667, 0.8333, 0.1818], ["C", 0.5, 1.0, 0.1818], ["C", 0.6667, 0.3333, 0.1818], ["C", 0.8333, 0.6667, 0.1818], ["C", 0.8333, 0.1667, 0.1818], ["Si", 1.0, 0.5, 0.2239], ["Si", 0.1667, 0.8333, 0.2239], ["Si", 0.0, 0.0, 0.2239], ["Si", 0.1667, 0.3333, 0.2239], ["Si", 0.3333, 0.6667, 0.2239], ["Si", 0.3333, 0.1667, 0.2239], ["Si", 0.5, 0.5, 0.2239], ["Si", 0.6667, 0.8333, 0.2239], ["Si", 0.5, 1.0, 0.2239], ["Si", 0.6667, 0.3333, 0.2239], ["Si", 0.8333, 0.6667, 0.2239], ["Si", 0.8333, 0.1667, 0.2239], ["C", 0.1667, 0.6667, 0.2379], ["C", 0.3333, 0.0, 0.2379], ["C", 0.1667, 0.1667, 0.2379], ["C", 0.3333, 0.5, 0.2379], ["C", 0.5, 0.8333, 0.2379], ["C", 0.5, 0.3333, 0.2379], ["C", 0.6667, 0.6667, 0.2379], ["C", 0.8333, 0.0, 0.2379], ["C", 0.6667, 0.1667, 0.2379], ["C", 0.8333, 0.5, 0.2379], ["C", 0.0, 0.8333, 0.2379], ["C", 0.0, 0.3333, 0.2379], ["H", 0.1667, 0.6667, 0.2617], ["H", 0.3333, 0.0, 0.2617], ["H", 0.1667, 0.1667, 0.2617], ["H", 0.3333, 0.5, 0.2617], ["H", 0.5, 0.8333, 0.2617], ["H", 0.5, 0.3333, 0.2617], ["H", 0.6667, 0.6667, 0.2617], ["H", 0.8333, 0.0, 0.2617], ["H", 0.6667, 0.1667, 0.2617], ["H", 0.8333, 0.5, 0.2617], ["H", 0.0, 0.8333, 0.2617], ["H", 0.0, 0.3333, 0.2617], ["O", 0.1444, 0.974, 0.6884], ["O", 0.4365, 0.8138, 0.814], ["O", 0.9428, 0.1064, 0.7497], ["Al", 0.814, 0.0155, 0.6657], ["O", 0.7972, 0.8095, 0.9081], ["O", 0.1432, 0.2993, 0.9614], ["Nb", 0.3811, 0.5422, 0.6779], ["Al", 0.5117, 0.3322, 0.9407], ["O", 0.6798, 0.3112, 0.6471], ["Al", 0.8445, 0.4629, 0.7004], ["Nb", 0.5511, 0.7223, 0.7463], ["O", 0.806, 0.674, 0.9628], ["Al", 0.5931, 0.1556, 0.8963], ["Al", 0.6141, 0.1629, 0.6731], ["O", 0.3397, 0.6956, 0.9647], ["O", 0.7791, 0.0913, 0.8642], ["O", 0.0383, 0.9866, 0.7925], ["Al", 0.3583, 0.6489, 0.8951], ["Nb", 0.0566, 0.9343, 0.832], ["Al", 0.8168, 0.9544, 0.8843], ["O", 0.6548, 0.3253, 0.7024], ["O", 0.2387, 0.1843, 0.8586], ["O", 0.0385, 0.3954, 0.763], ["Al", 0.9369, 0.4229, 0.8802], ["O", 0.3185, 0.4842, 0.8789], ["Al", 0.956, 0.5786, 0.8323], ["O", 0.9142, 0.1011, 0.9134], ["O", 0.252, 0.314, 0.7649], ["O", 0.6794, 0.8746, 0.644], ["O", 0.641, 0.8299, 0.8654], ["O", 0.9917, 0.6446, 0.6909], ["Nb", 0.6694, 0.6682, 0.9334], ["O", 0.8187, 0.8889, 0.693], ["Al", 0.0736, 0.2531, 0.7728], ["O", 0.5042, 0.7163, 0.9196], ["O", 0.9844, 0.0077, 0.6444], ["O", 0.7918, 0.2954, 0.9039], ["O", 0.1198, 0.5978, 0.8157], ["O", 0.203, 0.6486, 0.9123], ["O", 0.4975, 0.6934, 0.7053], ["O", 0.7653, 0.2488, 0.7961], ["O", 0.484, 0.0202, 0.6463], ["O", 0.6202, 0.0227, 0.9169], ["O", 0.6441, 0.3208, 0.9622], ["O", 0.2634, 0.8119, 0.6947], ["Nb", 0.5529, 0.9188, 0.8475], ["Nb", 0.1506, 0.8443, 0.7246], ["Al", 0.174, 0.6688, 0.9497], ["O", 0.9619, 0.8266, 0.7317], ["O", 0.0233, 0.6154, 0.8711], ["O", 0.4975, 0.479, 0.963], ["Nb", 0.8738, 0.4055, 0.7674], ["O", 0.0085, 0.1729, 0.689], ["Al", 0.559, 0.4263, 0.7178], ["O", 0.8399, 0.5011, 0.7386], ["O", 0.4912, 0.9795, 0.9653], ["O", 0.9158, 0.7314, 0.8277], ["O", 0.1723, 0.3225, 0.6461], ["O", 0.0354, 0.9996, 0.9633], ["O", 0.8418, 0.6945, 0.6458], ["O", 0.6995, 0.0196, 0.8127], ["Al", 0.3451, 0.0511, 0.7797], ["Al", 0.7978, 0.1601, 0.9276], ["O", 0.8707, 0.1854, 0.6436], ["O", 0.3428, 0.1593, 0.9632], ["Al", 0.5254, 0.8619, 0.9444], ["O", 0.1753, 0.1098, 0.9167], ["O", 0.3628, 0.7833, 0.8706], ["O", 0.1658, 0.8275, 0.9643], ["O", 0.0286, 0.4973, 0.6455], ["Al", 0.3115, 0.9791, 0.6698], ["O", 0.7464, 0.2045, 0.7434], ["Nb", 0.4332, 0.3765, 0.7829], ["O", 0.0219, 0.5198, 0.9636], ["Nb", 0.8557, 0.2133, 0.8316], ["O", 0.4937, 0.533, 0.6454], ["O", 0.3205, 0.423, 0.8175], ["O", 0.7135, 0.5869, 0.7003], ["Nb", 0.2168, 0.345, 0.8507], ["O", 0.5312, 0.0763, 0.8611], ["O", 0.293, 0.1327, 0.6473], ["Al", 0.8667, 0.1748, 0.716], ["O", 0.6534, 0.9204, 0.7531], ["O", 0.5396, 0.5344, 0.7485], ["O", 0.1866, 0.9199, 0.8597], ["O", 0.7661, 0.7711, 0.7733], ["O", 0.4551, 0.0847, 0.6977], ["Al", 0.6657, 0.066, 0.7753], ["O", 0.6513, 0.8241, 0.9644], ["Al", 0.2017, 0.994, 0.9439], ["Nb", 0.2615, 0.7319, 0.7915], ["O", 0.0323, 0.3376, 0.8645], ["O", 0.7181, 0.0814, 0.6898], ["O", 0.8359, 0.1695, 0.9642], ["O", 0.4971, 0.0498, 0.7649], ["O", 0.8454, 0.3885, 0.8448], ["O", 0.3243, 0.6653, 0.6459], ["O", 0.2469, 0.9234, 0.9112], ["O", 0.3887, 0.2024, 0.8009], ["Al", 0.1311, 0.1194, 0.6688], ["O", 0.6138, 0.4943, 0.9158], ["O", 0.2461, 0.0095, 0.7465], ["O", 0.0243, 0.2333, 0.8123], ["O", 0.3825, 0.672, 0.7653], ["O", 0.1607, 0.7212, 0.7543], ["O", 0.1921, 0.5079, 0.6874], ["Al", 0.5539, 0.1716, 0.731], ["O", 0.863, 0.538, 0.7955], ["O", 0.921, 0.3502, 0.6982], ["O", 0.5959, 0.5139, 0.8055], ["O", 0.2412, 0.8942, 0.8015], ["O", 0.4636, 0.2051, 0.9068], ["O", 0.4002, 0.3996, 0.6976], ["Al", 0.1972, 0.7789, 0.8841], ["Al", 0.7711, 0.6439, 0.7975], ["Al", 0.2784, 0.0866, 0.8883], ["O", 0.9456, 0.9742, 0.8557], ["Al", 0.0306, 0.3418, 0.6681], ["O", 0.1833, 0.8218, 0.6445], ["Nb", 0.8683, 0.7518, 0.686], ["Al", 0.1644, 0.6604, 0.6681], ["O", 0.5089, 0.2957, 0.7484], ["Al", 0.0603, 0.1452, 0.9385], ["Al", 0.923, 0.929, 0.7595]]}, "definitions": "The barrier for holes is the channel's valence edge less the insulator's, and that for electrons is the insulator's conduction edge less the channel's. By our own rule, the glass's valence edge passes over one filled level for every 20 anions, which in oxides usually puts it 0.2 to 0.7 eV under the highest, and with nitrogen can put it further. Its conduction edge passes over up to as many empty levels that are spread over fewer than ten atoms.", "run_times": ["r²SCAN and HSE06 on the channel's crystal (8 atoms): 8 s on 16 vCPUs (Intel Xeon).", "melt, quench and vibrations of the glass with PET-MAD, 6 runs (112 atoms): 2,189 to 4,916 s each on 4 vCPUs (AMD EPYC).", "r²SCAN relaxation of the glass in the DFT code, 6 runs (112 atoms): 214 to 673 s each on 16 vCPUs (AMD EPYC, Intel Xeon).", "levels of the glass in the DFT code, once with HSE06 and twice with dielectric-dependent PBE0, 6 runs (112 atoms): 176 to 560 s each on 16 vCPUs (AMD EPYC, Intel Xeon).", "melt and quench of the insulator on the channel with PET-MAD, 10 runs (292 atoms): 1,236 to 1,705 s each on 16 vCPUs (AMD EPYC, Intel Xeon).", "r²SCAN relaxation of the stack in the DFT code, 10 runs (388 atoms): 157 to 416 s each on 16 vCPUs (AMD EPYC, Intel Xeon)."]}